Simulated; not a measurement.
{"formula": "YBi(PO4)2", "space_group": "I-4m2", "property": "lattice thermal conductivity", "of": {"temperature_K": 300}, "method": {"name": "the phonons' Boltzmann equation with three-phonon, four-phonon and isotope scattering, and wave-like tunnelling between branches, on forces from r²SCAN", "program": "The DFT code, phono3py 4.13 and FourPhonon 1.3, with our own scripts for the force constants", "known_error": "In our test of r²SCAN near 300 K on 44 crystals that are bonded in three dimensions, it lay typically 13% above single crystals' measured values and 50% above polycrystals', and one in ten was off by a factor of 2."}, "notes": ["The crystal is taken as perfectly ordered, and any mixing of its elements on one kind of site, as in a solid solution, would usually lower the conductivity, and greatly if their masses differ widely.", "The conductivity is a mean over directions, for the perfect lattice as it is at 0 K, whether or not that survives to this temperature.", "The force constants were fitted to the forces in 118 randomly displaced supercells, with Born charges found by perturbation theory with r²SCAN.", "The strongest bonds set the cubic forces' share, which says little of a loosely held atom.", "The carriers' medians are weighted by the heat that each mode carries, and that of the free path needn't be the product of the other two. These medians follow whichever modes still carry the heat, so more scattering can raise them.", "Branches are counted from the lowest at each wavevector.", "The phonons' mesh has 686 wavevectors, and a listed mode's share of the heat is that of all its equivalent wavevectors together. The modes nearest Γ also stand for the longer waves that the mesh misses, so their shares, and those of the lowest frequencies, depend on the mesh.", "Tunnelling between branches is in the conductivity, and is left out of the shares of the heat and of the medians.", "An element's sites are numbered in the order in which the structure lists them.", "Wavevectors q are in the reciprocal axes of the conventional cell.", "The vibrations are calculated without spin–orbit coupling, which can shift them with such heavy atoms.", "The remaining notes are on the crystal's structure and ground state.", "With spin–orbit coupling a gap in r²SCAN is usually too narrow, so it needn't be nearer the real one than the gap without."], "structure": {"cell": {"a": 7.015, "c": 6.11}, "sites": [["Y", "2a", 0, 0, 0], ["Bi", "2c", 0, 0.5, 0.25], ["P", "2b", 0, 0, 0.5], ["P", "2d", 0, 0.5, 0.75], ["O", "8i", 0.1696, 0, 0.6606], ["O", "8i", 0.3247, 0, 0.0966]], "relaxed_in": "r²SCAN", "starting_structure": "a calculated one, made by putting other elements into a structure from the Materials Project or the Crystallography Open Database and relaxing it with the learned potential PET-OMat"}, "values": {"conductivity_W_per_m_K": 7.1, "conductivity_by_axis_W_per_m_K": {"a": 6.0, "b": 6.0, "c": 9.2}, "isotopically_pure_conductivity_W_per_m_K": 7.1, "conductivity_in_100_nm_grains_W_per_m_K": 4.8, "conductivity_by_axis_within_one_100_nm_grain_W_per_m_K": {"a": 4.0, "b": 4.0, "c": 6.4}, "frequency_below_which_heat_is_carried_in_100_nm_grains_cm-1": {"50%": 76, "90%": 274}, "percent_of_heat_by_the_lowest_three_branches_in_100_nm_grains": 65, "lattice_thermal_diffusivity_mm2_per_s": 3.2, "isochoric_heat_capacity_MJ_per_m3_K": 2.24, "heat_carriers": {"median_free_path_nm": 34, "median_speed_km_per_s": 3.0, "median_lifetime_ps": 11, "percent_of_heat_capacity_that_carries_half_the_heat": 1.3}, "frequency_below_which_heat_is_carried_cm-1": {"50%": 63, "90%": 209}, "percent_of_heat_by_frequency_cm-1": {"0 to 50": 35, "50 to 100": 38, "100 to 150": 9, "150 to 200": 7, "200 to 250": 4, "250 to 300": 2, "300 to 350": 1, "over 350": 5}, "percent_of_heat_by_branch": {"1": 33, "2": 22, "3": 20, "4": 2, "5": 2, "6": 3, "7 to 36": 18}, "modes_that_carry_the_most_heat": [{"branch": 2, "at": "q = (1/7, 0, 0)", "equivalent_wavevectors": 4, "frequency_cm-1": 22, "speed_km_per_s": 3.3, "lifetime_ps": 100, "percent_of_heat": 4.5}, {"branch": 3, "at": "q = (1/7, 0, 1/7)", "equivalent_wavevectors": 8, "frequency_cm-1": 70, "speed_km_per_s": 6.5, "lifetime_ps": 12, "percent_of_heat": 3.9}, {"branch": 1, "at": "q = (1/7, 0, 1/7)", "equivalent_wavevectors": 8, "frequency_cm-1": 26, "speed_km_per_s": 2.8, "lifetime_ps": 55, "percent_of_heat": 3.4}, {"branch": 3, "at": "q = (0, 0, 1/7)", "equivalent_wavevectors": 2, "frequency_cm-1": 62, "speed_km_per_s": 7.5, "lifetime_ps": 21, "percent_of_heat": 2.9}, {"branch": 3, "at": "q = (1/7, 0, 0)", "equivalent_wavevectors": 4, "frequency_cm-1": 44, "speed_km_per_s": 6.2, "lifetime_ps": 18, "percent_of_heat": 2.7}, {"branch": 3, "at": "q = (1/7, 1/7, 1/7)", "equivalent_wavevectors": 8, "frequency_cm-1": 76, "speed_km_per_s": 5.9, "lifetime_ps": 11, "percent_of_heat": 2.5}, {"branch": 1, "at": "q = (2/7, 1/7, 1/7)", "equivalent_wavevectors": 16, "frequency_cm-1": 48, "speed_km_per_s": 3.6, "lifetime_ps": 15, "percent_of_heat": 2.3}, {"branch": 2, "at": "q = (1/7, 0, 1/7)", "equivalent_wavevectors": 8, "frequency_cm-1": 42, "speed_km_per_s": 3.9, "lifetime_ps": 19, "percent_of_heat": 2.2}], "heat_capacity_weighted_anharmonic_linewidth_percent_of_frequency": 1.4, "cubic_forces_at_classical_thermal_displacements_percent_of_harmonic": 13, "four_phonon_percent_of_heat_carrying_phonons_scattering": 7, "tunnelling_percent_of_conductivity": 4}, "ground_state": {"method": "r²SCAN", "program": "dft", "energy_above_hull_meV_per_atom": 22, "magnetic_order": "none"}, "notes_on_the_results": {"notes": ["The conductivity would be 9% higher without four-phonon scattering, and unchanged in the relaxation-time approximation.", "Our own correction for the longest sound waves, which phono3py's mesh samples poorly, gives 12% of the conductivity.", "The grains' walls are taken to scatter every phonon. The conductivity in grains includes 0.26 W/(m K) of tunnelling, which was calculated again with the walls' scattering added to the modes' widths. The values by axis within one grain include tunnelling.", "Tunnelling isn't calculated again for the mean values without four-phonon scattering and with one isotope of each element, but is held at 0.26 W/(m K).", "By the fitted force constants, the lowest optical mode at Γ is 100 cm⁻¹, moving the atoms mostly perpendicular to c, with 100% of its kinetic energy on O (61% on O1 and 39% on O2); and the lowest mode of the waves that double the cell, at the zone-boundary point q = (0, 0, 1), is 47 cm⁻¹, moving the atoms mostly perpendicular to c, with 52% of its kinetic energy on Bi, 20% on O (13% on O1) and 17% on Y. A mode can be low because its atoms are heavy, so these shares needn't show which atom is held most loosely.", "A separate calculation of its harmonic spectrum, by frozen waves, found no imaginary mode at its own wavevectors.", "The remaining notes are on the crystal's structure and ground state.", "Without spin–orbit coupling, a wide gap in r²SCAN of an oxide of Bi is typically within about 10% of the measured edge of absorption."]}, "run_times": {"this_property": ["Drawing of randomly displaced supercells: 2 s on 4 vCPUs (AMD EPYC).", "r²SCAN single point, 62 runs: from 12 s (36 atoms, 2×2×2 k-mesh) to 28 s (48 atoms, 9 k-points) on 4 vCPUs (AMD EPYC), summing to 20 min.", "r²SCAN single point, 60 runs: from 8 s to 13 s (both of those: 60 atoms, 2×2×2 k-mesh) on 16 vCPUs (AMD EPYC), summing to 11 min.", "r²SCAN DFPT permittivity and Born charges with their ground state (12 atoms, 4×4×4 k-mesh, further k-points of its own for the field's response): 25 s on 4 vCPUs (AMD EPYC).", "phono3py and FourPhonon, phonon Boltzmann transport with three-phonon scattering and randomly sampled four-phonon processes, after a fit of force constants to given forces (12 atoms, 686 three-phonon q-points): 3.0 min on 16 vCPUs (AMD EPYC).", "Together these used 5.1 vCPU-hours."]}}